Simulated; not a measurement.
{"formula": "UO2Cl2", "space_group": "Pnma", "property": "relaxed structure and formation energy", "method": {"name": "r²SCAN", "program": "dft", "known_error": "On compounds of Pa to Cm in our tests, with or without rVV10, it missed over 50 measured formation enthalpies by 0.07 to 0.08 eV per atom and 147 volumes by 2.2% on average."}, "notes": ["The values with spin–orbit coupling rest on a further run, with no atom moved. All the others leave it out. With Pa to Cm we haven't tested the coupling's effect on the formation energy against measurement, and it can differ much between functionals and between programs.", "The hull is built from a list of measured and predicted phases of these elements, in the same method. Most of those were relaxed by a learned potential and then loosely by DFT, which in a few left the potential's cell as it was.", "In our tests the cohesive energies of Th to Cm missed by up to 1 eV per atom.", "A label such as O1 counts that element's sites, in the structure's order.", "The formation energy is relative to α-U, O₂ molecules and Cl₂ molecules.", "Our list of phases has no other structure of this formula, so none was compared.", "Uranium has no stable isotope, so this crystal is radioactive.", "Where empty 5f levels set the gap, that in r²SCAN can be far narrower than a hybrid functional's, and we haven't tested it against measurement.", "With spin–orbit coupling a gap in r²SCAN is usually too narrow, so it needn't be nearer the real one than the gap without."], "structure": {"cell": {"a": 5.792, "b": 8.471, "c": 8.79}, "sites": [["U", "4c", 0.0665, 0.25, 0.0699], ["O", "4c", 0.2999, 0.25, 0.9449], ["O", "4c", 0.3334, 0.25, 0.2908], ["Cl", "8d", 0.1824, 0.558, 0.1256]], "relaxed_in": "r²SCAN", "before_relaxation": {"source": "a measured one from the Crystallography Open Database", "space_group": "Pnma", "cell": {"a": 5.725, "b": 8.409, "c": 8.72}, "sites": [["U", "4c", 0.068, 0.25, 0.066], ["O", "4c", 0.294, 0.25, 0.934], ["O", "4c", 0.34, 0.25, 0.294], ["Cl", "8d", 0.192, 0.557, 0.123]]}}, "values": {"formation_energy_eV_per_atom": -2.625, "energy_above_hull_meV_per_atom": 0, "cohesive_energy_eV_per_atom": 5.37, "band_gap_eV": 2.13, "gap_is_direct": true, "least_direct_gap_eV": 2.13, "density_g_per_cm3": 5.25, "volume_Å3_per_atom": 21.56, "magnetic_order": "none", "formation_energy_with_spin_orbit_eV_per_atom": -2.64, "band_gap_with_spin_orbit_eV": 1.79, "least_direct_gap_with_spin_orbit_eV": 1.79, "dimensions_of_bonding": 3, "is_polar": false, "nearest_neighbours_Å": {"U–O": 1.74, "U–Cl": 2.74}, "neighbours": {"U": "3 O (1 at 1.74, 1 at 1.82 and 1 at 2.48 Å, the nearest two 177° apart) and 4 Cl (2 at 2.74 and 2 at 2.77 Å) [distorted UO₃Cl₄ pentagonal bipyramid]", "O1": "1 U at 1.74 Å", "O2": "2 U at 1.82 and 2.48 Å (171° apart)", "Cl": "2 U at 2.74 and 2.77 Å (109° apart)"}, "lowest_mixture_of_other_formulas": [{"formula": "UOCl4", "space_group": "I4/m", "share_of_atoms": 0.6, "formation_energy_eV_per_atom": -2.085, "structure_is_from": "Alexandria"}, {"formula": "UO3", "space_group": "I4/mmm", "share_of_atoms": 0.4, "formation_energy_eV_per_atom": -3.24, "structure_is_from": "our own calculations"}], "energy_above_that_mixture_meV_per_atom": -78}, "measured": ["Measured at an unlisted temperature: a = 5.725 Å, b = 8.409 Å and c = 8.720 Å (Taylor and Wilson, Acta Crystallographica B 29, 1073, 1973; COD 2107192). The relaxed volume is 2.7% larger. In the measured cell, the relaxed fractional coordinates put every atom within 0.11 Å of its measured place.", "The measured heat capacity is 21.58 J/(K·mol of atoms), at 298.15 K, from a thermochemical table (quoted by the CRC Handbook of Chemistry and Physics, 2000).", "The measured standard entropy is 30.1 J/(K·mol of atoms), at 298.15 K, from a thermochemical table (quoted by the CRC Handbook of Chemistry and Physics, 2000).", "Measured: density 5.43 g/cm³.", "Measured: formation enthalpy -1252 kJ/mol (orthorhombic, 298 K).", "Measured: formation enthalpy -1246.4 kJ/mol (powder, 298.15 K, solution calorimetry).", "Measured: formation enthalpy -297 kcal/mol, or -2.576 eV/atom (298 K).", "Measured: volume 20.99 Å³/atom (diffraction)."], "notes_on_the_results": {"notes": ["DFT reaches this structure both by itself and after a learned potential has taken the relaxation's first steps. No distortion of lower symmetry was looked for, except any that an order of spins or orbitals brings, so the crystal may be unstable against one.", "Through its 3 O and 4 Cl, U shares edges with 2 U, and corners with 2 U.", "No moments survive from a start with parallel spins.", "The band gap is direct, at Γ."]}, "run_times": {"relaxation_and_ground_state": ["r²SCAN single point, 4 runs (20 atoms): from 37 s (16 k-points) to 85 s (24 k-points, spin-polarised) on 4 vCPUs (AMD EPYC), summing to 3.9 min.", "r²SCAN relaxation (20 atoms, 24 k-points, 11 steps): 76 s on 16 vCPUs (AMD EPYC).", "r²SCAN relaxation (20 atoms, 16 k-points, 6 steps): 65 s on 4 vCPUs (AMD EPYC).", "r²SCAN single point with band energies (20 atoms, 24 k-points, bands at 35 k-points): 16 s on 16 vCPUs (AMD EPYC).", "r²SCAN single point with band energies (20 atoms, 24 k-points, bands at 9 k-points): 27 s on 4 vCPUs (AMD EPYC).", "r²SCAN+SOC single point with band energies, 2 runs (20 atoms, 16 k-points): 87 s (bands at 12 k-points) and 10 min (with a search for the band edges over many further k-points) on 16 vCPUs (AMD EPYC).", "Together these used 3.9 vCPU-hours."]}}